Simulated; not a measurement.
{"material": "amorphous B₀.₅Si₀.₅O₁.₀₇N₀.₄₆ on Ge", "family": "amorphous insulators on silicon, germanium and other cubic channels", "design": {"channel": "Ge", "host": "B", "guest": "Si", "share": 0.5, "nitrogen": 0.3}, "what": "band alignment of amorphous B₀.₅Si₀.₅O₁.₀₇N₀.₄₆ and Ge(001), as the mean of 10 stacks", "method": "A stack is periodic, with two abrupt interfaces on Ge(001), and has no native oxide, interlayer, hydrogen or fixed charge. The insulator has just enough extra anions to take the electrons of the faces' cut bonds. The insulator was melted and quenched between the faces by the learned potential PET-MAD, with every mass set to 25 u, under restraints that keep the channel whole, its back bonds free of anions, the anions apart and the film unpolarised. Then r²SCAN relaxed it for up to about eight steps at one k-point, with the channel's inner planes held, and lined up the two sides by the potentials at their atoms. The insulator's edges are medians over 6 cells of the glass alone, which PET-MAD quenched and r²SCAN relaxed. They are from PBE0 with 1/ε∞ of exact exchange, in one snapshot of PET-MAD's zero-point and 300 K vibrations. The channel's edges are HSE06's at r²SCAN's lattice, with the valence edge raised as spin–orbit coupling raises r²SCAN's. The code is our DFT code, but for the channel's lattice and spin–orbit shift and the glass's ε∞, which are VASP's. The optical permittivity is from r²SCAN in VASP.", "check_against_measurements": {"summary": "This method failed its check, against internal photoemission from one group on 12 channels and photoemission from seven groups on silicon. Between channels, a change in the insulator's conduction edge over the channel's valence edge was 0.68 eV off (root mean square), where 0.5 was allowed and predicting no change gives 0.70. A change of insulator was 0.69 eV off for electrons, against 0.64, and 0.87 for holes, against 0.92. Without silica, both were about twice as far off as predicting no change. Against internal photoemission, the conduction edges of insulators other than silica lay 0.5 eV too low on silicon, on average, and 0.5 eV too high on germanium. Barriers for holes were 0.7 eV too high on average, and Al₂O₃'s and HfO₂'s on silicon 0.9 to 2.3 eV too high. Nine of the alloy channels weren't compared, SiGe among them. The channel's gap, which the barrier for electrons subtracts, is unchecked, as are the density, the permittivity and the bonds.", "properties": {}}, "caveats": ["The potential feels no long-range field, and it sets where the ions near the interface end up, and so the interface's dipole. Melting eight pairs again in r²SCAN moved their mean barriers by up to 0.7 eV, and the standard errors leave that out.", "A stack has a gap if r²SCAN gives it over 0.3 eV at its one k-point. The others are averaged in, and the mean is unsound if they are the majority.", "By our own rule, a cell is partly crystallised if its cations' strongest Bragg peak is over half a perfect crystal's. Glassy ones have 0.15 to 0.4 of it, and some lie between.", "The hybrid's gaps of these glasses can miss those of real films by about 2 eV either way. Silica's is 9.9 eV against a measured 8.9 (Afanas'ev and Stesmans, 2000)."], "percent_of_stacks_with_a_gap": 0.0, "channel_gap_ev": 0.618, "values": {"electron_barrier_ev": null, "hole_barrier_ev": null, "insulator_gap_ev": 7.592, "density_g_cm3": 2.163, "optical_permittivity": 2.497}, "standard_errors_of_sampling": {"electron_barrier_ev": 0.121, "hole_barrier_ev": 0.114, "insulator_gap_ev": 0.078, "density_g_cm3": 0.046, "optical_permittivity": 0.041}, "standard_deviation_between_stacks_ev": 0.319, "with_the_glass_edges_from": {"r2scan": {"electron_barrier_ev": null, "hole_barrier_ev": null}, "hse06": {"electron_barrier_ev": null, "hole_barrier_ev": null}, "dielectric_dependent_pbe0_at_rest": {"electron_barrier_ev": null, "hole_barrier_ev": null}}, "partly_crystallised_but_counted_with_the_rest": {"stacks": "0 of 10", "cells_of_the_glass": "0 of 6"}, "definitions": "The barrier for holes is the channel's valence edge less the insulator's, and that for electrons is the insulator's conduction edge less the channel's. By our own rule, the glass's valence edge passes over one filled level for every 20 anions, which in oxides usually puts it 0.2 to 0.7 eV under the highest, and with nitrogen can put it further. Its conduction edge passes over up to as many empty levels that are spread over fewer than ten atoms.", "notes_on_the_results": {"why_null": "Most of this design's stacks have no gap, so charge can cross their interfaces and pin the line-up. The mean barriers are left null, as are those of each stack with no gap."}, "run_times": ["r²SCAN and HSE06 on the channel's crystal in our DFT code (8 atoms): 44 s on 16 vCPUs (Intel Xeon).", "melt, quench and vibrations of the glass with PET-MAD, 6 runs (126 atoms): 2,983 to 3,091 s each on 4 vCPUs (AMD EPYC).", "r²SCAN relaxation of the glass in our DFT code, 6 runs (126 atoms): 103 to 476 s each on 16 vCPUs (AMD EPYC).", "levels of the glass in our DFT code, once with HSE06 and twice with dielectric-dependent PBE0, 6 runs (126 atoms): 282 to 423 s each on 16 vCPUs (AMD EPYC, Intel Xeon).", "melt and quench of the insulator on the channel with PET-MAD, 10 runs (263 atoms): 707 to 1,778 s each on 16 vCPUs (AMD EPYC, Intel Xeon).", "r²SCAN relaxation of the stack in our DFT code, 10 runs (263 atoms): 306 to 1,184 s each on 16 vCPUs (AMD EPYC, Intel Xeon)."]}